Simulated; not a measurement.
{"formula": "Ba6RhPdAg2", "space_group": "P2_1/c", "property": "electric field gradients and quadrupole couplings", "method": {"name": "r²SCAN", "program": "our DFT code", "known_error": "In our tests on 74 crystals, 83 quadrupole couplings of various elements lay typically 10% from the measured ones, and within 25% four times in five, though small ones can be far off."}, "notes": ["The gradients are for atoms at rest. Vzz is the tensor's principal value of largest size. A coupling is the size of eQVzz/h, for the isotope's tabulated quadrupole moment Q (Stone, IAEA, INDC(NDS)-0833, 2021). A site's number counts its element's sites in the structure's order.", "The gradient at Pd is what is left of large parts that cancel. In our repeats of gradients over 0.3 × 10²¹ V/m² that passed our other checks, our DFT code's and VASP's sizes differed by over a quarter at 3 of 36 sites of Pd and 12 of 55 of Pt."], "caution": "Some of these results are doubtful; see the notes after them.", "structure": {"cell": {"a": 7.86, "b": 8.734, "c": 13.97, "beta": 123.37}, "sites": [["Ba", "4e", 0.1177, 0.0388, 0.2456], ["Ba", "4e", 0.2325, 0.6914, 0.0616], ["Ba", "4e", 0.3773, 0.1791, 0.059], ["Rh", "2a", 0, 0, 0], ["Pd", "2d", 0.5, 0, 0.5], ["Ag", "4e", 0.2986, 0.1027, 0.7515]], "relaxed_in": "r²SCAN", "starting_structure": "a calculated one from the Alexandria database"}, "values": {"sites": {"Ba1": {"Vzz_1e21_V_per_m2": 4.74, "asymmetry": 0.53, "Vzz_axis": "at 72° to its shortest bond (to Rh)", "isotope": "137Ba", "quadrupole_coupling_size_MHz": 27.0, "highest_NQR_line_MHz": 14.1}, "Ba2": {"Vzz_1e21_V_per_m2": -6.52, "asymmetry": 0.19, "Vzz_axis": "towards a neighbouring Rh", "isotope": "137Ba", "quadrupole_coupling_size_MHz": 37.2, "highest_NQR_line_MHz": 18.7}, "Ba3": {"Vzz_1e21_V_per_m2": -6.35, "asymmetry": 0.12, "Vzz_axis": "towards a neighbouring Pd", "isotope": "137Ba", "quadrupole_coupling_size_MHz": 36.2, "highest_NQR_line_MHz": 18.2}, "Rh": {"Vzz_1e21_V_per_m2": -0.99, "asymmetry": 0.75}, "Pd": {"Vzz_1e21_V_per_m2": -1.55, "asymmetry": 0.37, "isotope": "105Pd", "quadrupole_coupling_size_MHz": 24.8, "highest_NQR_line_MHz": 7.24}, "Ag": {"Vzz_1e21_V_per_m2": 2.9, "asymmetry": 0.46}}}, "ground_state": {"method": "r²SCAN", "program": "our DFT code", "energy_above_hull_meV_per_atom": 29, "magnetic_order": "none"}, "notes_on_the_results": {"notes": ["At Rh, Pd and Ag, a coarser mesh of k-points may change the gradient by up to a quarter, or by 0.04 × 10²¹ V/m² where it is small."]}, "run_times": {"this_property": ["Our DFT code, r²SCAN single point with electric field gradients, 2 runs (20 atoms): 21 s (120 k-points) and 1.7 min (252 k-points) on 16 vCPUs."]}}